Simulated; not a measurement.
{"formula": "Sm3InS6", "space_group": "Pnnm", "property": "surface energy and band edges", "of": {"face": "(1 1 0)", "terminations": ["InS2 (out of In2S2), with S at 1.11 Å beneath it as cut", "S, with In (out of In2S2) at 0.11 Å and S at 0.22 Å beneath it as cut"]}, "method": {"name": "r²SCAN on a slab, with HSE06 for the band edges that are marked so", "program": "our DFT code", "known_error": "In our tests on ten faces, ionisation energies were on average 0.4 eV off in HSE06 and 0.8 in r²SCAN, and up to 1.1 and 1.7 too low (MgO), and seven faces' affinities 0.3 and 0.4 eV off on average, and up to 0.9 and 1.2; the surface energy is untested."}, "notes": ["The band edges are the crystal's own, and leave out the face's states in the gap, which either side may hold.", "The cut isn't flat, but goes round some atoms.", "The cut breaks 11.8 Sm–S (2.78 to 3.08 Å) and 3.6 In–S (2.46 to 2.73 Å) bonds per nm², for the two new faces together.", "The slab's two sides differ, so its energy and stress are their means, and any pair of numbers is in the order of the terminations.", "The band edges leave out the 4f levels of Sm, which may really lie in the gap and set the ionisation energy or the affinity.", "The slab is bare and stoichiometric. A learned potential (PET-OMat) chose its cut and starting positions, from which r²SCAN relaxed it, with its middle held. A reconstruction may have been missed.", "The remaining notes are on the crystal's structure and ground state.", "Sm is calculated as trivalent, with its 4f electrons held in the core, so their moment and levels are left out. Its PAW file is pslibrary's, regenerated with an added f projector that was set by agreement with VASP.", "Sm's empty 4f level may really lie below the conduction band, and narrow the gap.", "The gap in r²SCAN is typically 20 to 30% too narrow, by our tests."], "caution": "Some of these results are doubtful; see the notes after them.", "structure": {"cell": {"a": 13.709, "b": 16.65, "c": 3.918}, "sites": [["Sm", "4g", 0.2482, 0.1059, 0], ["Sm", "4g", 0.311, 0.8538, 0], ["Sm", "4g", 0.4597, 0.2768, 0], ["In", "2a", 0, 0, 0], ["In", "2c", 0, 0.5, 0], ["S", "4g", 0.1114, 0.2528, 0], ["S", "4g", 0.1121, 0.885, 0], ["S", "4g", 0.182, 0.7135, 0], ["S", "4g", 0.1896, 0.4801, 0], ["S", "4g", 0.4054, 0.584, 0], ["S", "4g", 0.4794, 0.1034, 0]], "relaxed_in": "r²SCAN", "starting_structure": "a measured one from the Crystallography Open Database", "slab": {"atoms": 80, "thickness_A": 21.2, "surface_cell": {"a": 3.92, "b": 21.57, "gamma": 90.0}}}, "values": {"mean_surface_energy_J_per_m2": 0.73, "ionisation_energy_eV": [6.3, 5.97], "electron_affinity_eV": [5.02, 4.69], "ionisation_energy_hse06_eV": [6.63, 6.3], "electron_affinity_hse06_eV": [4.89, 4.56], "filled_surface_states_above_valence_top_eV": 0.83, "mean_tensile_surface_stress_averaged_over_directions_N_per_m": 1.2, "outer_atoms_move_out_from_slab_middle_A": [{"S": 0.16, "In": -0.35}, {"S": 0.27}]}, "ground_state": {"method": "r²SCAN", "program": "our DFT code", "energy_above_hull_meV_per_atom": 0, "magnetic_order_without_4f_moments": "none"}, "notes_on_the_results": {"notes": ["Another cut of this face, which the learned potential puts about as low or lower, wasn't calculated to the end or failed a check."]}, "run_times": {"this_property": ["The learned potential PET-OMat, first guess at the structure, which DFT may not use (40 atoms): 12 s on 4 vCPUs (Intel Xeon).", "The learned potential PET-OMat, screening and relaxations of candidate slabs, 3 runs (at most 128 atoms): from 2.6 min (1 face) to 6.3 min (11 faces) on 16 vCPUs, summing to 12 min.", "Our DFT code, r²SCAN single point, 21 runs: from 16 s (40 atoms, 5 k-points, cell with vacuum) to 4.8 min (80 atoms, 42 k-points, cell with vacuum) on 16 vCPUs, summing to 24 min.", "Our DFT code, r²SCAN single point, 3 runs (40 atoms): from 31 s (18 k-points) to 43 s (64 k-points) on 4 vCPUs, summing to 1.9 min.", "Our DFT code, r²SCAN relaxation in a fixed cell, 6 runs (cell with vacuum): from 27 s (40 atoms, 5 k-points, 5 steps) to 3.7 min (160 atoms, 6 k-points, 5 steps) on 16 vCPUs, summing to 11 min.", "Our DFT code, r²SCAN relaxation in a fixed cell, 2 runs (cell with vacuum): 6 s (40 atoms, 5 k-points, 8 steps) and 7 s (80 atoms, 6 k-points, 7 steps) on one H100 GPU.", "Our DFT code, r²SCAN single point with band energies, 5 runs: from 13 s (40 atoms, 24 k-points, bands at 1 k-point) to 8.2 min (160 atoms, 12 k-points, bands at 14 k-points, cell with vacuum) on 16 vCPUs (AMD EPYC), summing to 16 min.", "Our DFT code, r²SCAN single point with band energies (40 atoms, 10 k-points, bands at 1 k-point): 23 s on 4 vCPUs (Intel Xeon).", "Our DFT code, HSE06 single point with band energies (40 atoms, 10 k-points, bands at 2 k-points): 4.3 min on 32 vCPUs (Intel Xeon).", "Our DFT code, HSE06 single point, 3 runs (40 atoms, cell with vacuum): from 11 min (5 k-points) to 33 min (10 k-points) on 16 vCPUs (AMD EPYC), summing to 58 min.", "Our DFT code, HSE06 single point (80 atoms, 6 k-points, cell with vacuum): 2.0 h on 32 vCPUs (AMD EPYC).", "Together these used 98 vCPU-hours and 13 s of an H100.", "These runs were for 5 cuts of its faces together."]}}